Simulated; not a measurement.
{"formula": "In7AlP8", "space_group": "F-43m", "property": "point defect", "of": {"defect": "interstitial In"}, "method": {"name": "HSE06 supercell at one k-point, with the atoms held where r²SCAN+rVV10 left them after a search in PBEsol, and corrected for its size", "program": "VASP 6.6.1, with our DFT code for the band gap and the permittivities, and pydefect 0.10.1 for the correction", "known_error": "This sort of defect wasn't checked systematically, but donors' levels deeper than 0.1 eV were 0.3 eV from measured ones on average, and anion vacancies' 0.5 eV."}, "notes": ["Charges from +3 to +1 were calculated, in a supercell of 64 atoms whose images lie 11.7 Å apart. There, at one mean-value k-point, away from Γ, VASP relaxed six defect structures with PBEsol, and then, with r²SCAN+rVV10, the best at each charge that the defect held. A relaxation stops, often at its first step in the second functional, once it is predicted to gain under 4 meV more in the first or 8 meV in the second, and that gain is counted. One that runs out of steps may have up to 50 meV left. The size correction (after Kumagai and Oba) uses a static permittivity of 12.0.", "Only its likeliest places were calculated, so a lower one may have been missed. Only the nearest neighbours are listed, so longer bonds may be left out.", "The remaining notes are on the crystal's structure and ground state.", "The gap in r²SCAN+rVV10 is typically 20 to 30% too narrow, by our tests."], "caution": "Some of these results are doubtful; see the notes after them.", "values": {"host_band_gap_eV": 1.7, "stable_charges": null, "transition_levels": [{"charges": "+3/+1", "above_valence_band_eV": 0.69, "below_conduction_band_eV": 1.0}, {"charges": "+1/0", "above_valence_band_eV": null, "below_conduction_band_eV": null}]}, "structure": {"cell": {"a": 11.663}, "sites": [["In", "4a", 0, 0, 0], ["In", "24g", 0.0006, 0.25, 0.25], ["Al", "4b", 0.5, 0.5, 0.5], ["P", "16e", 0.3806, 0.3806, 0.3806], ["P", "16e", 0.875, 0.875, 0.875]], "relaxed_in": "r²SCAN+rVV10", "starting_structure": "an ordered model of a disordered alloy, made by putting other elements into a structure from the Materials Project or the Crystallography Open Database and relaxing it with the learned potential PET-OMat"}, "ground_state": {"method": "r²SCAN+rVV10", "program": "our DFT code", "energy_above_hull_meV_per_atom": 9, "magnetic_order": "none"}, "notes_on_the_results": {"notes": ["VASP then ran HSE06 on three of the defect's structures and on the perfect cell, with the atoms held. Those are the states that were stable in r²SCAN or might become so, and the hybrid hasn't tested any other charge. The valence-band top is the perfect cell's highest level, moved by r²SCAN's step from its k-point to the true top, and the gap of 1.7 eV is HSE06's by our DFT code.", "The study in r²SCAN has these doubts. No charge more negative than +1 was calculated. The defect may rearrange again to take more carriers, so which of those are stable isn't known. The hybrid ran only on its structures, so a level beside a charge of 0 isn't settled here either.", "As the Fermi level rises through the gap, the defect's charge seems to go from +3 to +1, then 0. (+3/+1) lies 0.69 eV above the valence-band top and 1.00 eV below the conduction-band bottom. It takes more than one electron at once, but there the charge +2 lies 0.01 eV higher, so near that a negative U isn't shown. (+1/0) is shallow: no supercell had that charge, and a hydrogen-like model with a calculated band mass of 0.12 free-electron masses binds it by roughly 0.012 eV. No negative state was found to be stable in the gap.", "Counting from the valence-band top, the study from r²SCAN+rVV10's energies, in the same gap, has (+3/+1) at 0.63 eV; (+1/0) shallow, about 0.012 eV from the conduction-band bottom by a hydrogen-like model. Not all of that study's levels are settled.", "At a charge of +3, it has 4 P at 2.54 Å. At a charge of +1, it has 4 P at 2.77 Å and 6 In at 3.01 to 3.07 Å.", "No run was made at a charge of 0, so a deeper state there isn't ruled out. No run was made at a negative charge, since the search stops where PBEsol shows no level of the defect's own for more electrons, so such a state isn't ruled out."]}, "run_times": {"this_property": ["Our DFT code, r²SCAN single point, 2 runs (16 atoms): 6 s (3×3×3 k-mesh) and 10 s (5×5×5 k-mesh) on 4 vCPUs (AMD EPYC).", "Our DFT code, r²SCAN single point with band energies, 3 runs (16 atoms): from 11 s (3×3×3 k-mesh, bands at 2 k-points) to 17 s (4×4×4 k-mesh, bands at 4 k-points) on 4 vCPUs (AMD EPYC), summing to 42 s.", "Our DFT code, HSE06 single point (16 atoms, 4×4×4 k-mesh): 47 s on 16 vCPUs (AMD EPYC).", "Our DFT code, r²SCAN DFPT Γ-point phonons, permittivity and Born charges with their ground state (16 atoms, 4×4×4 k-mesh, 4×4×4 k-mesh for the density and further k-points of its own for the field's response): 74 s on 16 vCPUs (AMD EPYC).", "pydefect, finite-size charge corrections, 12 runs: 2 to 3 s each on 4 vCPUs (Intel Xeon), summing to 34 s.", "Its runs, timed or not, include those on the perfect crystal, and the semilocal search for the defect's structures."]}}